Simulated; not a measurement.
{"material": "amorphous Ca₀.₆Si₀.₄O₁.₂N₀.₁₃ on 4H-SiC", "family": "amorphous insulators on GaN and silicon carbide", "design": {"channel": "4H-SiC", "host": "Ca", "guest": "Si", "share": 0.4, "nitrogen": 0.1}, "what": "one periodic stack of amorphous Ca₀.₆Si₀.₄O₁.₂N₀.₁₃ and 4H-SiC(0001), with two interfaces", "formula": "Ca28C120H24N8O66Si139", "method": "Quenched from the melt with the learned potential PET-MAD, and partly relaxed in r²SCAN with the channel's inner planes held. The barriers use this stack's line-up, HSE06 edges for the channel, and dielectric-dependent PBE0 edges for the vibrating glass. The channel is two mirrored halves, whose backs are capped with hydrogen and face each other across a gap.", "check_against_measurements": {"summary": "Barriers for holes were compared with 18 photoemission values from three groups, mostly of simple oxides on GaN. A change of insulator within one group's values was 0.63 eV off, against 1.03 eV for predicting no change, but among the metal oxides alone it was hardly better than predicting no change. Barriers for electrons failed the same check (1.6 eV off, no better than no change), and oxynitrides, the interface's own dipole and the other properties are unchecked.", "properties": {"barrier for holes": {"bar": "missed, with an error in a change of 0.63 eV, where 0.5 was allowed and predicting no change gives 1.03", "least_change_taken_as_resolved": "0.65 eV"}}, "failed": {"barrier for electrons": "an error in a change of 1.63 eV, against a bar of 0.50 and 1.60 for predicting no change"}}, "known_limit": "Against 12 measured cases on GaN and SiC, ten of this method's conduction edges were within about 0.8 eV, as often high as low. MgO's was about 3 eV too low, and that of an oxide of Al and Ti 1.5 eV too high. So a change in the barrier for electrons between insulators was no better than predicting none.", "caveats": ["By our own rule, a cell is partly crystallised if its cations' strongest Bragg peak is over half a perfect crystal's. Glassy ones have 0.15 to 0.4 of it, and some lie between.", "The hybrid's gaps of these glasses can miss those of real films by about 2 eV either way. Silica's is 9.9 eV against a measured 8.9 (Afanas'ev and Stesmans, 2000), and MgO's barriers on GaN are 2.3 eV for holes and 0.1 for electrons, against a measured 1.2 and 2.8 (Supardan and colleagues, 2019)."], "quench_ps": 13.8, "partly_crystallised": false, "strongest_bragg_peak_of_the_cations": 0.209, "barriers_ev": {"electrons": 1.248, "holes": 1.629}, "r2scan_gap_at_one_k_point_ev": 2.933, "largest_force_left_ev_angstrom": 0.063, "structure_from_learned_potential": {"lattice_angstrom": [[9.228, 5.328, 0.0], [-9.228, 5.328, 0.0], [0.0, 0.0, 49.8]], "sites_fractional": [["Si", 0.0036, 0.5042, 0.552], ["Si", 0.1703, 0.8391, 0.5505], ["Si", 0.998, 0.005, 0.5524], ["Si", 0.1665, 0.3364, 0.5509], ["Si", 0.3358, 0.6691, 0.5481], ["Si", 0.3316, 0.1703, 0.5522], ["Si", 0.5009, 0.5056, 0.55], ["Si", 0.6678, 0.8365, 0.5484], ["Si", 0.4986, 0.0025, 0.5485], ["Si", 0.6665, 0.3343, 0.5498], ["Si", 0.839, 0.6714, 0.5528], ["Si", 0.829, 0.1671, 0.5487], ["C", 0.1683, 0.6695, 0.5379], ["C", 0.3342, 0.0055, 0.5375], ["C", 0.1656, 0.1689, 0.5383], ["C", 0.334, 0.5017, 0.537], ["C", 0.5009, 0.8364, 0.5365], ["C", 0.5001, 0.3376, 0.5389], ["C", 0.6707, 0.6693, 0.5382], ["C", 0.8327, 0.0026, 0.5375], ["C", 0.6654, 0.1688, 0.5361], ["C", 0.8353, 0.5033, 0.5393], ["C", 0.0009, 0.8375, 0.5389], ["C", 0.9981, 0.3349, 0.5383], ["Si", 0.1665, 0.6669, 0.4998], ["Si", 0.333, 0.0012, 0.4998], ["Si", 0.1663, 0.1665, 0.5004], ["Si", 0.3332, 0.4997, 0.4994], ["Si", 0.5, 0.8339, 0.4989], ["Si", 0.4995, 0.3339, 0.5002], ["Si", 0.6679, 0.6668, 0.4998], ["Si", 0.8337, 0.0005, 0.4995], ["Si", 0.6665, 0.1672, 0.4989], ["Si", 0.8339, 0.501, 0.5004], ["Si", 0.9999, 0.8341, 0.5005], ["Si", 0.9996, 0.3337, 0.5], ["C", 0.1667, 0.5, 0.4872], ["C", 0.3333, 0.8333, 0.4872], ["C", 0.1667, 1.0, 0.4872], ["C", 0.3333, 0.3333, 0.4872], ["C", 0.5, 0.6667, 0.4872], ["C", 0.5, 0.1667, 0.4872], ["C", 0.6667, 0.5, 0.4872], ["C", 0.8333, 0.8333, 0.4872], ["C", 0.6667, 1.0, 0.4872], ["C", 0.8333, 0.3333, 0.4872], ["C", 0.0, 0.6667, 0.4872], ["C", 0.0, 0.1667, 0.4872], ["Si", 0.1667, 0.5, 0.4492], ["Si", 0.3333, 0.8333, 0.4492], ["Si", 0.1667, 1.0, 0.4492], ["Si", 0.3333, 0.3333, 0.4492], ["Si", 0.5, 0.6667, 0.4492], ["Si", 0.5, 0.1667, 0.4492], ["Si", 0.6667, 0.5, 0.4492], ["Si", 0.8333, 0.8333, 0.4492], ["Si", 0.6667, 1.0, 0.4492], ["Si", 0.8333, 0.3333, 0.4492], ["Si", 0.0, 0.6667, 0.4492], ["Si", 0.0, 0.1667, 0.4492], ["C", 0.1667, 0.6667, 0.4365], ["C", 0.3333, 0.0, 0.4365], ["C", 0.1667, 0.1667, 0.4365], ["C", 0.3333, 0.5, 0.4365], ["C", 0.5, 0.8333, 0.4365], ["C", 0.5, 0.3333, 0.4365], ["C", 0.6667, 0.6667, 0.4365], ["C", 0.8333, 0.0, 0.4365], ["C", 0.6667, 0.1667, 0.4365], ["C", 0.8333, 0.5, 0.4365], ["C", 0.0, 0.8333, 0.4365], ["C", 0.0, 0.3333, 0.4365], ["Si", 0.1667, 0.6667, 0.3986], ["Si", 0.3333, 0.0, 0.3986], ["Si", 0.1667, 0.1667, 0.3986], ["Si", 0.3333, 0.5, 0.3986], ["Si", 0.5, 0.8333, 0.3986], ["Si", 0.5, 0.3333, 0.3986], ["Si", 0.6667, 0.6667, 0.3986], ["Si", 0.8333, 0.0, 0.3986], ["Si", 0.6667, 0.1667, 0.3986], ["Si", 0.8333, 0.5, 0.3986], ["Si", 0.0, 0.8333, 0.3986], ["Si", 0.0, 0.3333, 0.3986], ["C", 1.0, 0.5, 0.3861], ["C", 0.1667, 0.8333, 0.3861], ["C", 0.0, 0.0, 0.3861], ["C", 0.1667, 0.3333, 0.3861], ["C", 0.3333, 0.6667, 0.3861], ["C", 0.3333, 0.1667, 0.3861], ["C", 0.5, 0.5, 0.3861], ["C", 0.6667, 0.8333, 0.3861], ["C", 0.5, 1.0, 0.3861], ["C", 0.6667, 0.3333, 0.3861], ["C", 0.8333, 0.6667, 0.3861], ["C", 0.8333, 0.1667, 0.3861], ["Si", 1.0, 0.5, 0.348], ["Si", 0.1667, 0.8333, 0.348], ["Si", 0.0, 0.0, 0.348], ["Si", 0.1667, 0.3333, 0.348], ["Si", 0.3333, 0.6667, 0.348], ["Si", 0.3333, 0.1667, 0.348], ["Si", 0.5, 0.5, 0.348], ["Si", 0.6667, 0.8333, 0.348], ["Si", 0.5, 1.0, 0.348], ["Si", 0.6667, 0.3333, 0.348], ["Si", 0.8333, 0.6667, 0.348], ["Si", 0.8333, 0.1667, 0.348], ["C", 0.1667, 0.6667, 0.3354], ["C", 0.3333, 0.0, 0.3354], ["C", 0.1667, 0.1667, 0.3354], ["C", 0.3333, 0.5, 0.3354], ["C", 0.5, 0.8333, 0.3354], ["C", 0.5, 0.3333, 0.3354], ["C", 0.6667, 0.6667, 0.3354], ["C", 0.8333, 0.0, 0.3354], ["C", 0.6667, 0.1667, 0.3354], ["C", 0.8333, 0.5, 0.3354], ["C", 0.0, 0.8333, 0.3354], ["C", 0.0, 0.3333, 0.3354], ["H", 0.1667, 0.6667, 0.3139], ["H", 0.3333, 0.0, 0.3139], ["H", 0.1667, 0.1667, 0.3139], ["H", 0.3333, 0.5, 0.3139], ["H", 0.5, 0.8333, 0.3139], ["H", 0.5, 0.3333, 0.3139], ["H", 0.6667, 0.6667, 0.3139], ["H", 0.8333, 0.0, 0.3139], ["H", 0.6667, 0.1667, 0.3139], ["H", 0.8333, 0.5, 0.3139], ["H", 0.0, 0.8333, 0.3139], ["H", 0.0, 0.3333, 0.3139], ["Si", 0.9968, 0.497, 0.9969], ["Si", 0.1652, 0.8305, 0.9985], ["Si", 0.9993, 0.0, 0.0014], ["Si", 0.1658, 0.3343, 0.9991], ["Si", 0.3373, 0.6666, 0.9992], ["Si", 0.3301, 0.1644, 0.9977], ["Si", 0.4992, 0.5, 0.0011], ["Si", 0.6692, 0.8342, 0.9994], ["Si", 0.4984, 0.0019, 0.0003], ["Si", 0.6638, 0.3322, 0.0027], ["Si", 0.8351, 0.6709, 0.0005], ["Si", 0.8292, 0.1656, 0.0024], ["C", 0.1665, 0.6628, 0.0108], ["C", 0.3318, 0.9997, 0.0119], ["C", 0.1665, 0.1673, 0.0119], ["C", 0.3329, 0.4998, 0.0128], ["C", 0.5022, 0.8357, 0.0117], ["C", 0.4961, 0.332, 0.0124], ["C", 0.6669, 0.6674, 0.0129], ["C", 0.8316, 0.9995, 0.0131], ["C", 0.6635, 0.1657, 0.0144], ["C", 0.8335, 0.5022, 0.0118], ["C", 0.0006, 0.8335, 0.0131], ["C", 0.9983, 0.3331, 0.0121], ["Si", 0.1666, 0.6655, 0.0496], ["Si", 0.3328, 0.0, 0.0501], ["Si", 0.167, 0.1668, 0.0502], ["Si", 0.3328, 0.4999, 0.0506], ["Si", 0.5004, 0.8338, 0.0503], ["Si", 0.4986, 0.3328, 0.0506], ["Si", 0.6668, 0.667, 0.0508], ["Si", 0.8327, 0.9995, 0.0509], ["Si", 0.6657, 0.1661, 0.0516], ["Si", 0.8342, 0.5011, 0.0504], ["Si", 0.0004, 0.8333, 0.0507], ["Si", 0.0003, 0.3341, 0.0503], ["C", 0.1667, 0.5, 0.0631], ["C", 0.3333, 0.8333, 0.0631], ["C", 0.1667, 1.0, 0.0631], ["C", 0.3333, 0.3333, 0.0631], ["C", 0.5, 0.6667, 0.0631], ["C", 0.5, 0.1667, 0.0631], ["C", 0.6667, 0.5, 0.0631], ["C", 0.8333, 0.8333, 0.0631], ["C", 0.6667, 1.0, 0.0631], ["C", 0.8333, 0.3333, 0.0631], ["C", 0.0, 0.6667, 0.0631], ["C", 0.0, 0.1667, 0.0631], ["Si", 0.1667, 0.5, 0.1011], ["Si", 0.3333, 0.8333, 0.1011], ["Si", 0.1667, 1.0, 0.1011], ["Si", 0.3333, 0.3333, 0.1011], ["Si", 0.5, 0.6667, 0.1011], ["Si", 0.5, 0.1667, 0.1011], ["Si", 0.6667, 0.5, 0.1011], ["Si", 0.8333, 0.8333, 0.1011], ["Si", 0.6667, 1.0, 0.1011], ["Si", 0.8333, 0.3333, 0.1011], ["Si", 0.0, 0.6667, 0.1011], ["Si", 0.0, 0.1667, 0.1011], ["C", 0.1667, 0.6667, 0.1138], ["C", 0.3333, 0.0, 0.1138], ["C", 0.1667, 0.1667, 0.1138], ["C", 0.3333, 0.5, 0.1138], ["C", 0.5, 0.8333, 0.1138], ["C", 0.5, 0.3333, 0.1138], ["C", 0.6667, 0.6667, 0.1138], ["C", 0.8333, 0.0, 0.1138], ["C", 0.6667, 0.1667, 0.1138], ["C", 0.8333, 0.5, 0.1138], ["C", 0.0, 0.8333, 0.1138], ["C", 0.0, 0.3333, 0.1138], ["Si", 0.1667, 0.6667, 0.1517], ["Si", 0.3333, 0.0, 0.1517], ["Si", 0.1667, 0.1667, 0.1517], ["Si", 0.3333, 0.5, 0.1517], ["Si", 0.5, 0.8333, 0.1517], ["Si", 0.5, 0.3333, 0.1517], ["Si", 0.6667, 0.6667, 0.1517], ["Si", 0.8333, 0.0, 0.1517], ["Si", 0.6667, 0.1667, 0.1517], ["Si", 0.8333, 0.5, 0.1517], ["Si", 0.0, 0.8333, 0.1517], ["Si", 0.0, 0.3333, 0.1517], ["C", 1.0, 0.5, 0.1642], ["C", 0.1667, 0.8333, 0.1642], ["C", 0.0, 0.0, 0.1642], ["C", 0.1667, 0.3333, 0.1642], ["C", 0.3333, 0.6667, 0.1642], ["C", 0.3333, 0.1667, 0.1642], ["C", 0.5, 0.5, 0.1642], ["C", 0.6667, 0.8333, 0.1642], ["C", 0.5, 1.0, 0.1642], ["C", 0.6667, 0.3333, 0.1642], ["C", 0.8333, 0.6667, 0.1642], ["C", 0.8333, 0.1667, 0.1642], ["Si", 1.0, 0.5, 0.2022], ["Si", 0.1667, 0.8333, 0.2022], ["Si", 0.0, 0.0, 0.2022], ["Si", 0.1667, 0.3333, 0.2022], ["Si", 0.3333, 0.6667, 0.2022], ["Si", 0.3333, 0.1667, 0.2022], ["Si", 0.5, 0.5, 0.2022], ["Si", 0.6667, 0.8333, 0.2022], ["Si", 0.5, 1.0, 0.2022], ["Si", 0.6667, 0.3333, 0.2022], ["Si", 0.8333, 0.6667, 0.2022], ["Si", 0.8333, 0.1667, 0.2022], ["C", 0.1667, 0.6667, 0.2149], ["C", 0.3333, 0.0, 0.2149], ["C", 0.1667, 0.1667, 0.2149], ["C", 0.3333, 0.5, 0.2149], ["C", 0.5, 0.8333, 0.2149], ["C", 0.5, 0.3333, 0.2149], ["C", 0.6667, 0.6667, 0.2149], ["C", 0.8333, 0.0, 0.2149], ["C", 0.6667, 0.1667, 0.2149], ["C", 0.8333, 0.5, 0.2149], ["C", 0.0, 0.8333, 0.2149], ["C", 0.0, 0.3333, 0.2149], ["H", 0.1667, 0.6667, 0.2364], ["H", 0.3333, 0.0, 0.2364], ["H", 0.1667, 0.1667, 0.2364], ["H", 0.3333, 0.5, 0.2364], ["H", 0.5, 0.8333, 0.2364], ["H", 0.5, 0.3333, 0.2364], ["H", 0.6667, 0.6667, 0.2364], ["H", 0.8333, 0.0, 0.2364], ["H", 0.6667, 0.1667, 0.2364], ["H", 0.8333, 0.5, 0.2364], ["H", 0.0, 0.8333, 0.2364], ["H", 0.0, 0.3333, 0.2364], ["Si", 0.6503, 0.158, 0.5949], ["N", 0.9877, 0.6371, 0.7467], ["O", 0.2147, 0.2341, 0.8133], ["O", 0.7853, 0.2788, 0.7415], ["Si", 0.9835, 0.2228, 0.6624], ["O", 0.701, 0.4226, 0.6873], ["O", 0.3642, 0.4859, 0.7373], ["O", 0.8011, 0.1587, 0.9693], ["O", 0.8152, 0.0987, 0.8402], ["O", 0.4398, 0.1134, 0.9011], ["Si", 0.9804, 0.8298, 0.8922], ["Ca", 0.9111, 0.519, 0.6664], ["N", 0.8016, 0.0348, 0.895], ["N", 0.8387, 0.6951, 0.8753], ["Ca", 0.3158, 0.3241, 0.9372], ["O", 0.1421, 0.5165, 0.7697], ["Ca", 0.7984, 0.9656, 0.6189], ["O", 0.1698, 0.3514, 0.583], ["Ca", 0.1521, 0.9954, 0.6098], ["O", 0.5164, 0.027, 0.9664], ["O", 0.1834, 0.8463, 0.5827], ["O", 0.8387, 0.8644, 0.802], ["O", 0.1307, 0.834, 0.8981], ["Ca", 0.9798, 0.9524, 0.7594], ["O", 0.5354, 0.7183, 0.7899], ["Ca", 0.0384, 0.3573, 0.732], ["O", 0.0949, 0.2282, 0.6385], ["O", 0.0256, 0.7065, 0.631], ["O", 0.3674, 0.9204, 0.8207], ["O", 0.6593, 0.3122, 0.9698], ["Ca", 0.8203, 0.9717, 0.7042], ["O", 0.6633, 0.1604, 0.6261], ["Ca", 0.5227, 0.7421, 0.7342], ["O", 0.2456, 0.0545, 0.6508], ["Si", 0.614, 0.2278, 0.8985], ["Ca", 0.0629, 0.87, 0.668], ["O", 0.6898, 0.5845, 0.7968], ["O", 0.0872, 0.694, 0.6935], ["O", 0.4392, 0.3968, 0.6506], ["Ca", 0.7344, 0.6153, 0.7203], ["O", 0.9093, 0.1203, 0.749], ["O", 0.5116, 0.705, 0.6262], ["O", 0.7084, 0.1184, 0.7854], ["Ca", 0.7973, 0.4907, 0.9391], ["O", 0.9049, 0.4809, 0.7946], ["O", 0.3626, 0.6779, 0.5816], ["Ca", 0.7981, 0.2837, 0.8228], ["N", 0.6591, 0.4082, 0.8969], ["O", 0.5716, 0.8955, 0.8622], ["O", 0.5143, 0.0135, 0.5816], ["Ca", 0.8968, 0.6721, 0.8214], ["O", 0.0854, 0.1885, 0.9166], ["Ca", 0.9869, 0.3244, 0.6089], ["O", 0.3762, 0.6733, 0.9667], ["O", 0.7982, 0.4646, 0.8463], ["Si", 0.9555, 0.0441, 0.9032], ["O", 0.8389, 0.6904, 0.9663], ["Si", 0.7187, 0.0521, 0.8681], ["Si", 0.2155, 0.893, 0.809], ["Ca", 0.5794, 0.9218, 0.8134], ["O", 0.4951, 0.6269, 0.9221], ["O", 0.022, 0.9901, 0.8778], ["O", 0.0186, 0.5132, 0.5845], ["O", 0.7339, 0.7643, 0.7542], ["Si", 0.3137, 0.1932, 0.7944], ["Si", 0.399, 0.3531, 0.7379], ["Ca", 0.3193, 0.4833, 0.7853], ["O", 0.1188, 0.893, 0.8345], ["O", 0.4993, 0.5323, 0.5837], ["O", 0.1224, 0.735, 0.7947], ["O", 0.5717, 0.4132, 0.7428], ["Ca", 0.6098, 0.6235, 0.6577], ["O", 0.9561, 0.3541, 0.6532], ["Ca", 0.594, 0.2478, 0.7154], ["Si", 0.5126, 0.6636, 0.9531], ["Si", 0.0413, 0.7453, 0.7204], ["O", 0.9747, 0.4795, 0.9646], ["O", 0.981, 0.0085, 0.5845], ["O", 0.3284, 0.1758, 0.5846], ["Si", 0.8669, 0.6741, 0.619], ["O", 0.6513, 0.823, 0.5818], ["Ca", 0.3226, 0.9518, 0.8656], ["O", 0.7495, 0.5257, 0.633], ["Ca", 0.2863, 0.9729, 0.9359], ["O", 0.4757, 0.2413, 0.8022], ["Ca", 0.3179, 0.3385, 0.6131], ["N", 0.9012, 0.8719, 0.9203], ["O", 0.856, 0.8065, 0.6336], ["Ca", 0.2585, 0.2363, 0.6753], ["N", 0.6767, 0.8142, 0.9636], ["Si", 0.7617, 0.5168, 0.8733], ["O", 0.6439, 0.7343, 0.6983], ["O", 0.1674, 0.3407, 0.9667], ["Ca", 0.5835, 0.3056, 0.6468], ["Ca", 0.9797, 0.2962, 0.9393], ["O", 0.052, 0.2471, 0.6926], ["O", 0.3599, 0.2374, 0.7144], ["Ca", 0.6749, 0.3855, 0.7782], ["Si", 0.0401, 0.5877, 0.775], ["O", 0.3066, 0.2696, 0.7656], ["Si", 0.8482, 0.8415, 0.953], ["N", 0.9864, 0.8639, 0.7147], ["N", 0.7158, 0.2293, 0.9249], ["O", 0.6355, 0.9925, 0.7343], ["Si", 0.5078, 0.6834, 0.5951], ["O", 0.2161, 0.0135, 0.7876], ["O", 0.9738, 0.9834, 0.9687], ["O", 0.3296, 0.1667, 0.965], ["O", 0.1607, 0.8275, 0.9668], ["O", 0.8, 0.1564, 0.5826], ["Ca", 0.6509, 0.7737, 0.8912], ["Ca", 0.0066, 0.0432, 0.8315], ["Si", 0.6961, 0.7298, 0.7861], ["O", 0.8424, 0.0603, 0.6617], ["O", 0.6605, 0.3061, 0.5827], ["O", 0.5016, 0.5135, 0.9675], ["Si", 0.7545, 0.1219, 0.7539], ["Ca", 0.1979, 0.6949, 0.6086], ["O", 0.8461, 0.674, 0.586], ["Si", 0.665, 0.1718, 0.9555], ["O", 0.6663, 0.1761, 0.8706]]}, "structure_after_r2scan": {"lattice_angstrom": [[9.228, 5.328, 0.0], [-9.228, 5.328, 0.0], [0.0, 0.0, 49.8]], "sites_fractional": [["Si", 0.0032, 0.5026, 0.5519], ["Si", 0.1691, 0.8383, 0.5508], ["Si", 0.9974, 0.0028, 0.552], ["Si", 0.1665, 0.335, 0.5509], ["Si", 0.3351, 0.6681, 0.548], ["Si", 0.3318, 0.1697, 0.5521], ["Si", 0.5005, 0.5042, 0.5495], ["Si", 0.6668, 0.8347, 0.5489], ["Si", 0.4988, 0.0017, 0.5487], ["Si", 0.6666, 0.333, 0.5498], ["Si", 0.8374, 0.6684, 0.5528], ["Si", 0.8292, 0.166, 0.5487], ["C", 0.168, 0.6692, 0.538], ["C", 0.334, 0.0042, 0.5378], ["C", 0.1655, 0.1677, 0.5383], ["C", 0.3334, 0.5007, 0.5369], ["C", 0.5009, 0.8356, 0.5367], ["C", 0.5005, 0.3366, 0.5388], ["C", 0.6705, 0.6686, 0.5383], ["C", 0.8317, 0.0009, 0.5377], ["C", 0.6654, 0.1677, 0.5362], ["C", 0.8347, 0.5017, 0.5392], ["C", 0.9996, 0.8352, 0.5389], ["C", 0.9984, 0.3336, 0.5383], ["Si", 0.1665, 0.6669, 0.4999], ["Si", 0.333, 0.001, 0.4999], ["Si", 0.1663, 0.1664, 0.5004], ["Si", 0.3329, 0.4994, 0.4994], ["Si", 0.5002, 0.8339, 0.4991], ["Si", 0.4996, 0.3337, 0.5002], ["Si", 0.6681, 0.6668, 0.4999], ["Si", 0.8333, 0.0001, 0.4996], ["Si", 0.6665, 0.1669, 0.499], ["Si", 0.8339, 0.5006, 0.5005], ["Si", 0.9997, 0.8336, 0.5006], ["Si", 0.9996, 0.3333, 0.5001], ["C", 0.1667, 0.5, 0.4872], ["C", 0.3333, 0.8333, 0.4872], ["C", 0.1667, 1.0, 0.4872], ["C", 0.3333, 0.3333, 0.4872], ["C", 0.5, 0.6667, 0.4872], ["C", 0.5, 0.1667, 0.4872], ["C", 0.6667, 0.5, 0.4872], ["C", 0.8333, 0.8333, 0.4872], ["C", 0.6667, 1.0, 0.4872], ["C", 0.8333, 0.3333, 0.4872], ["C", 0.0, 0.6667, 0.4872], ["C", 0.0, 0.1667, 0.4872], ["Si", 0.1667, 0.5, 0.4492], ["Si", 0.3333, 0.8333, 0.4492], ["Si", 0.1667, 1.0, 0.4492], ["Si", 0.3333, 0.3333, 0.4492], ["Si", 0.5, 0.6667, 0.4492], ["Si", 0.5, 0.1667, 0.4492], ["Si", 0.6667, 0.5, 0.4492], ["Si", 0.8333, 0.8333, 0.4492], ["Si", 0.6667, 1.0, 0.4492], ["Si", 0.8333, 0.3333, 0.4492], ["Si", 0.0, 0.6667, 0.4492], ["Si", 0.0, 0.1667, 0.4492], ["C", 0.1667, 0.6667, 0.4365], ["C", 0.3333, 0.0, 0.4365], ["C", 0.1667, 0.1667, 0.4365], ["C", 0.3333, 0.5, 0.4365], ["C", 0.5, 0.8333, 0.4365], ["C", 0.5, 0.3333, 0.4365], ["C", 0.6667, 0.6667, 0.4365], ["C", 0.8333, 0.0, 0.4365], ["C", 0.6667, 0.1667, 0.4365], ["C", 0.8333, 0.5, 0.4365], ["C", 0.0, 0.8333, 0.4365], ["C", 0.0, 0.3333, 0.4365], ["Si", 0.1667, 0.6667, 0.3986], ["Si", 0.3333, 0.0, 0.3986], ["Si", 0.1667, 0.1667, 0.3986], ["Si", 0.3333, 0.5, 0.3986], ["Si", 0.5, 0.8333, 0.3986], ["Si", 0.5, 0.3333, 0.3986], ["Si", 0.6667, 0.6667, 0.3986], ["Si", 0.8333, 0.0, 0.3986], ["Si", 0.6667, 0.1667, 0.3986], ["Si", 0.8333, 0.5, 0.3986], ["Si", 0.0, 0.8333, 0.3986], ["Si", 0.0, 0.3333, 0.3986], ["C", 1.0, 0.5, 0.3861], ["C", 0.1667, 0.8333, 0.3861], ["C", 0.0, 0.0, 0.3861], ["C", 0.1667, 0.3333, 0.3861], ["C", 0.3333, 0.6667, 0.3861], ["C", 0.3333, 0.1667, 0.3861], ["C", 0.5, 0.5, 0.3861], ["C", 0.6667, 0.8333, 0.3861], ["C", 0.5, 1.0, 0.3861], ["C", 0.6667, 0.3333, 0.3861], ["C", 0.8333, 0.6667, 0.3861], ["C", 0.8333, 0.1667, 0.3861], ["Si", 1.0, 0.5, 0.348], ["Si", 0.1667, 0.8333, 0.348], ["Si", 0.0, 0.0, 0.348], ["Si", 0.1667, 0.3333, 0.348], ["Si", 0.3333, 0.6667, 0.348], ["Si", 0.3333, 0.1667, 0.348], ["Si", 0.5, 0.5, 0.348], ["Si", 0.6667, 0.8333, 0.348], ["Si", 0.5, 1.0, 0.348], ["Si", 0.6667, 0.3333, 0.348], ["Si", 0.8333, 0.6667, 0.348], ["Si", 0.8333, 0.1667, 0.348], ["C", 0.1667, 0.6667, 0.3354], ["C", 0.3333, 0.0, 0.3354], ["C", 0.1667, 0.1667, 0.3354], ["C", 0.3333, 0.5, 0.3354], ["C", 0.5, 0.8333, 0.3354], ["C", 0.5, 0.3333, 0.3354], ["C", 0.6667, 0.6667, 0.3354], ["C", 0.8333, 0.0, 0.3354], ["C", 0.6667, 0.1667, 0.3354], ["C", 0.8333, 0.5, 0.3354], ["C", 0.0, 0.8333, 0.3354], ["C", 0.0, 0.3333, 0.3354], ["H", 0.1667, 0.6667, 0.3139], ["H", 0.3333, 0.0, 0.3139], ["H", 0.1667, 0.1667, 0.3139], ["H", 0.3333, 0.5, 0.3139], ["H", 0.5, 0.8333, 0.3139], ["H", 0.5, 0.3333, 0.3139], ["H", 0.6667, 0.6667, 0.3139], ["H", 0.8333, 0.0, 0.3139], ["H", 0.6667, 0.1667, 0.3139], ["H", 0.8333, 0.5, 0.3139], ["H", 0.0, 0.8333, 0.3139], ["H", 0.0, 0.3333, 0.3139], ["Si", 0.9976, 0.4944, 0.9969], ["Si", 0.1653, 0.8288, 0.9984], ["Si", 0.9989, 0.9973, 0.0012], ["Si", 0.1658, 0.3319, 0.9991], ["Si", 0.3378, 0.665, 0.9991], ["Si", 0.3306, 0.1624, 0.9978], ["Si", 0.4993, 0.498, 0.0012], ["Si", 0.6697, 0.8317, 0.9993], ["Si", 0.4989, 0.9998, 0.0005], ["Si", 0.6642, 0.3299, 0.0024], ["Si", 0.8348, 0.6674, 0.0008], ["Si", 0.8301, 0.1635, 0.0026], ["C", 0.1671, 0.6614, 0.0106], ["C", 0.3321, 0.9977, 0.0118], ["C", 0.1663, 0.1648, 0.0118], ["C", 0.3329, 0.498, 0.0127], ["C", 0.5026, 0.834, 0.0116], ["C", 0.4971, 0.3304, 0.0122], ["C", 0.6669, 0.6651, 0.013], ["C", 0.8322, 0.9975, 0.0131], ["C", 0.6641, 0.1641, 0.0144], ["C", 0.8336, 0.4995, 0.0117], ["C", 0.0007, 0.8315, 0.013], ["C", 0.9988, 0.3312, 0.0122], ["Si", 0.1667, 0.6651, 0.0494], ["Si", 0.3329, 0.9996, 0.05], ["Si", 0.1668, 0.1662, 0.0501], ["Si", 0.3327, 0.4995, 0.0504], ["Si", 0.5005, 0.8335, 0.0502], ["Si", 0.4987, 0.3325, 0.0505], ["Si", 0.6668, 0.6666, 0.0507], ["Si", 0.8327, 0.999, 0.0509], ["Si", 0.6657, 0.1658, 0.0515], ["Si", 0.8341, 0.5005, 0.0503], ["Si", 0.0005, 0.833, 0.0506], ["Si", 0.0004, 0.3337, 0.0502], ["C", 0.1667, 0.5, 0.0631], ["C", 0.3333, 0.8333, 0.0631], ["C", 0.1667, 1.0, 0.0631], ["C", 0.3333, 0.3333, 0.0631], ["C", 0.5, 0.6667, 0.0631], ["C", 0.5, 0.1667, 0.0631], ["C", 0.6667, 0.5, 0.0631], ["C", 0.8333, 0.8333, 0.0631], ["C", 0.6667, 1.0, 0.0631], ["C", 0.8333, 0.3333, 0.0631], ["C", 0.0, 0.6667, 0.0631], ["C", 0.0, 0.1667, 0.0631], ["Si", 0.1667, 0.5, 0.1011], ["Si", 0.3333, 0.8333, 0.1011], ["Si", 0.1667, 1.0, 0.1011], ["Si", 0.3333, 0.3333, 0.1011], ["Si", 0.5, 0.6667, 0.1011], ["Si", 0.5, 0.1667, 0.1011], ["Si", 0.6667, 0.5, 0.1011], ["Si", 0.8333, 0.8333, 0.1011], ["Si", 0.6667, 1.0, 0.1011], ["Si", 0.8333, 0.3333, 0.1011], ["Si", 0.0, 0.6667, 0.1011], ["Si", 0.0, 0.1667, 0.1011], ["C", 0.1667, 0.6667, 0.1138], ["C", 0.3333, 0.0, 0.1138], ["C", 0.1667, 0.1667, 0.1138], ["C", 0.3333, 0.5, 0.1138], ["C", 0.5, 0.8333, 0.1138], ["C", 0.5, 0.3333, 0.1138], ["C", 0.6667, 0.6667, 0.1138], ["C", 0.8333, 0.0, 0.1138], ["C", 0.6667, 0.1667, 0.1138], ["C", 0.8333, 0.5, 0.1138], ["C", 0.0, 0.8333, 0.1138], ["C", 0.0, 0.3333, 0.1138], ["Si", 0.1667, 0.6667, 0.1517], ["Si", 0.3333, 0.0, 0.1517], ["Si", 0.1667, 0.1667, 0.1517], ["Si", 0.3333, 0.5, 0.1517], ["Si", 0.5, 0.8333, 0.1517], ["Si", 0.5, 0.3333, 0.1517], ["Si", 0.6667, 0.6667, 0.1517], ["Si", 0.8333, 0.0, 0.1517], ["Si", 0.6667, 0.1667, 0.1517], ["Si", 0.8333, 0.5, 0.1517], ["Si", 0.0, 0.8333, 0.1517], ["Si", 0.0, 0.3333, 0.1517], ["C", 1.0, 0.5, 0.1642], ["C", 0.1667, 0.8333, 0.1642], ["C", 0.0, 0.0, 0.1642], ["C", 0.1667, 0.3333, 0.1642], ["C", 0.3333, 0.6667, 0.1642], ["C", 0.3333, 0.1667, 0.1642], ["C", 0.5, 0.5, 0.1642], ["C", 0.6667, 0.8333, 0.1642], ["C", 0.5, 1.0, 0.1642], ["C", 0.6667, 0.3333, 0.1642], ["C", 0.8333, 0.6667, 0.1642], ["C", 0.8333, 0.1667, 0.1642], ["Si", 1.0, 0.5, 0.2022], ["Si", 0.1667, 0.8333, 0.2022], ["Si", 0.0, 0.0, 0.2022], ["Si", 0.1667, 0.3333, 0.2022], ["Si", 0.3333, 0.6667, 0.2022], ["Si", 0.3333, 0.1667, 0.2022], ["Si", 0.5, 0.5, 0.2022], ["Si", 0.6667, 0.8333, 0.2022], ["Si", 0.5, 1.0, 0.2022], ["Si", 0.6667, 0.3333, 0.2022], ["Si", 0.8333, 0.6667, 0.2022], ["Si", 0.8333, 0.1667, 0.2022], ["C", 0.1667, 0.6667, 0.2149], ["C", 0.3333, 0.0, 0.2149], ["C", 0.1667, 0.1667, 0.2149], ["C", 0.3333, 0.5, 0.2149], ["C", 0.5, 0.8333, 0.2149], ["C", 0.5, 0.3333, 0.2149], ["C", 0.6667, 0.6667, 0.2149], ["C", 0.8333, 0.0, 0.2149], ["C", 0.6667, 0.1667, 0.2149], ["C", 0.8333, 0.5, 0.2149], ["C", 0.0, 0.8333, 0.2149], ["C", 0.0, 0.3333, 0.2149], ["H", 0.1667, 0.6667, 0.2364], ["H", 0.3333, 0.0, 0.2364], ["H", 0.1667, 0.1667, 0.2364], ["H", 0.3333, 0.5, 0.2364], ["H", 0.5, 0.8333, 0.2364], ["H", 0.5, 0.3333, 0.2364], ["H", 0.6667, 0.6667, 0.2364], ["H", 0.8333, 0.0, 0.2364], ["H", 0.6667, 0.1667, 0.2364], ["H", 0.8333, 0.5, 0.2364], ["H", 0.0, 0.8333, 0.2364], ["H", 0.0, 0.3333, 0.2364], ["Si", 0.6523, 0.1581, 0.595], ["N", 0.0044, 0.6442, 0.7487], ["O", 0.1979, 0.2056, 0.8115], ["O", 0.8008, 0.2569, 0.7404], ["Si", 0.9817, 0.2021, 0.6622], ["O", 0.7006, 0.4001, 0.6882], ["O", 0.3801, 0.4652, 0.7383], ["O", 0.8025, 0.1542, 0.9696], ["O", 0.8265, 0.0805, 0.8412], ["O", 0.4486, 0.1012, 0.9006], ["Si", 0.9879, 0.817, 0.8925], ["Ca", 0.9068, 0.498, 0.6659], ["N", 0.8056, 0.0207, 0.896], ["N", 0.8504, 0.6825, 0.8749], ["Ca", 0.316, 0.3205, 0.9382], ["O", 0.1464, 0.4965, 0.7679], ["Ca", 0.8125, 0.9653, 0.6181], ["O", 0.1703, 0.3479, 0.5832], ["Ca", 0.154, 0.0009, 0.6099], ["O", 0.5175, 0.0235, 0.9664], ["O", 0.179, 0.8457, 0.5831], ["O", 0.8395, 0.8371, 0.803], ["O", 0.1394, 0.8245, 0.8986], ["Ca", 0.9756, 0.9154, 0.7595], ["O", 0.5378, 0.696, 0.7914], ["Ca", 0.0442, 0.3245, 0.7322], ["O", 0.0838, 0.1969, 0.6372], ["O", 0.0146, 0.6813, 0.6312], ["O", 0.3792, 0.9089, 0.8212], ["O", 0.6611, 0.3083, 0.9693], ["Ca", 0.8196, 0.9494, 0.7041], ["O", 0.6663, 0.1621, 0.6262], ["Ca", 0.5282, 0.722, 0.7363], ["O", 0.2458, 0.0331, 0.6511], ["Si", 0.6224, 0.2158, 0.8981], ["Ca", 0.0581, 0.8483, 0.6669], ["O", 0.6887, 0.5572, 0.7996], ["O", 0.0799, 0.6709, 0.6934], ["O", 0.4318, 0.3817, 0.6514], ["Ca", 0.727, 0.5866, 0.7205], ["O", 0.9115, 0.0904, 0.7499], ["O", 0.4935, 0.6806, 0.6265], ["O", 0.7222, 0.1114, 0.7864], ["Ca", 0.8029, 0.4848, 0.9392], ["O", 0.9125, 0.4655, 0.7936], ["O", 0.3605, 0.6759, 0.5815], ["Ca", 0.8407, 0.2771, 0.8229], ["N", 0.6676, 0.3955, 0.8956], ["O", 0.5808, 0.8805, 0.8621], ["O", 0.5159, 0.0139, 0.5819], ["Ca", 0.9081, 0.6528, 0.8211], ["O", 0.0889, 0.1763, 0.917], ["Ca", 0.9896, 0.3217, 0.6088], ["O", 0.3783, 0.6722, 0.9665], ["O", 0.8313, 0.4527, 0.8476], ["Si", 0.9599, 0.0306, 0.9039], ["O", 0.8384, 0.6828, 0.9666], ["Si", 0.7264, 0.0373, 0.8686], ["Si", 0.2243, 0.8724, 0.8098], ["Ca", 0.5894, 0.9082, 0.814], ["O", 0.4964, 0.6224, 0.9221], ["O", 0.027, 0.9772, 0.8784], ["O", 0.0185, 0.5094, 0.5843], ["O", 0.7311, 0.7297, 0.7558], ["Si", 0.3017, 0.1658, 0.794], ["Si", 0.405, 0.3259, 0.7384], ["Ca", 0.3219, 0.4601, 0.7846], ["O", 0.1259, 0.8708, 0.835], ["O", 0.4983, 0.5296, 0.5832], ["O", 0.1394, 0.7108, 0.7965], ["O", 0.575, 0.378, 0.7448], ["Ca", 0.6001, 0.61, 0.6581], ["O", 0.9655, 0.3409, 0.6537], ["Ca", 0.6028, 0.222, 0.7163], ["Si", 0.5136, 0.6605, 0.9531], ["Si", 0.038, 0.7284, 0.7199], ["O", 0.9757, 0.4736, 0.9645], ["O", 0.9808, 0.0044, 0.5842], ["O", 0.3299, 0.1771, 0.5846], ["Si", 0.8607, 0.6611, 0.619], ["O", 0.6481, 0.8191, 0.5827], ["Ca", 0.3322, 0.9373, 0.8662], ["O", 0.7376, 0.5167, 0.6336], ["Ca", 0.2933, 0.9697, 0.9365], ["O", 0.4622, 0.2213, 0.8034], ["Ca", 0.3242, 0.3428, 0.6125], ["N", 0.9036, 0.857, 0.9204], ["O", 0.86, 0.7995, 0.6334], ["Ca", 0.2575, 0.2131, 0.6755], ["N", 0.6781, 0.8095, 0.9635], ["Si", 0.7799, 0.5044, 0.8731], ["O", 0.6417, 0.7135, 0.6994], ["O", 0.1661, 0.3359, 0.9667], ["Ca", 0.5774, 0.2921, 0.6481], ["Ca", 0.9787, 0.2849, 0.9391], ["O", 0.0545, 0.2227, 0.692], ["O", 0.3689, 0.2177, 0.7136], ["Ca", 0.6692, 0.3544, 0.782], ["Si", 0.0505, 0.5735, 0.7746], ["O", 0.2986, 0.2376, 0.7644], ["Si", 0.8484, 0.8332, 0.9531], ["N", 0.9782, 0.8423, 0.7135], ["N", 0.7222, 0.2214, 0.925], ["O", 0.6359, 0.9704, 0.7368], ["Si", 0.5031, 0.6775, 0.5952], ["O", 0.2142, 0.9856, 0.7877], ["O", 0.972, 0.9775, 0.9685], ["O", 0.3314, 0.1637, 0.9652], ["O", 0.161, 0.8254, 0.9667], ["O", 0.8014, 0.156, 0.5827], ["Ca", 0.6587, 0.7594, 0.8913], ["Ca", 0.0055, 0.0146, 0.8322], ["Si", 0.6951, 0.7012, 0.7879], ["O", 0.8343, 0.0447, 0.6622], ["O", 0.6621, 0.3052, 0.5826], ["O", 0.5005, 0.51, 0.9675], ["Si", 0.7628, 0.102, 0.7547], ["Ca", 0.1965, 0.6945, 0.6083], ["O", 0.8408, 0.6648, 0.5861], ["Si", 0.6673, 0.1672, 0.9556], ["O", 0.6762, 0.1621, 0.8707]]}, "definitions": "The barrier for holes is the channel's valence edge less the insulator's, and that for electrons is the insulator's conduction edge less the channel's. By our own rule, the glass's valence edge passes over one filled level for every 20 anions, which in oxides usually puts it 0.2 to 0.7 eV under the highest, and with nitrogen can put it further. Its conduction edge passes over up to as many empty levels that are spread over fewer than ten atoms.", "run_times": ["r²SCAN and HSE06 on the channel's crystal (8 atoms): 8 s on 16 vCPUs (Intel Xeon).", "melt, quench and vibrations of the glass with PET-MAD, 6 runs (117 atoms): 2,469 to 2,604 s each on 4 vCPUs (AMD EPYC).", "r²SCAN relaxation of the glass in the DFT code, 6 runs (117 atoms): 435 to 761 s each on 16 vCPUs (Intel Xeon).", "levels of the glass in the DFT code, once with HSE06 and twice with dielectric-dependent PBE0, 6 runs (117 atoms): 276 to 743 s each on 16 vCPUs (AMD EPYC, Intel Xeon).", "melt and quench of the insulator on the channel with PET-MAD, 10 runs (289 atoms): 979 to 1,492 s each on 16 vCPUs (AMD EPYC, Intel Xeon).", "r²SCAN relaxation of the stack in the DFT code, 10 runs (385 atoms): 269 to 804 s each on 16 vCPUs (AMD EPYC, Intel Xeon)."]}